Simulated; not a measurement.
{"formula": "Cu2FeCrO4", "space_group": "P-3m1", "property": "orbital make-up of the electronic states", "method": {"name": "r²SCAN+U (U = 2.5 eV on Fe and 1 eV on Cr), with Löwdin's projections of the states", "program": "our DFT code", "known_error": "In our tests on eleven compounds of Cr to Ni, VASP's U, which acts on other orbitals than our DFT code's, gave the d states 1 to 9 points more of the valence edge, in one made the lowest empty state another band's, and moved the d states' centre up by up to 0.4 eV and the anion's p down by up to 0.6 in the five where those were compared, while another choice of orbitals often changes a share by 10 to 60% of itself."}, "notes": ["Our DFT code projects the states on free atoms' orbitals, made orthogonal by Löwdin's method, and our own script averages over energy, so counts and shares are approximate.", "A shell's centre is the mean energy of the middle 80% of its filled states, over all its element's atoms, and its marks are the means around their 10% and 90% points. Its count includes its share of the bonds, so a formally empty shell has one too.", "What a shell has below the lowest energy that is counted, as in the 2s bands of N, O and F, is left out, so its count can be short.", "Energies are from the valence-band top, and states are counted down to −12 eV. A shell may have gaps between its marks, so its centre is a mean and needn't be a level. Weight in a distant band can pull a mark far out, and the centre too.", "The U lowers the filled states of the shell that it acts on and raises the empty ones, so these figures depend on its size.", "The shares of the highest filled and the lowest empty state are means over any states that are degenerate with them. Those within 0.3 eV can differ, since a flatter band nearby can outweigh that state.", "The rest of the states lies in shells that aren't named, such as most elements' outer s, or in no orbital, as between the atoms. Most metals' empty p shells aren't projected on, so their neighbours' counts and shares take in part of that weight.", "The remaining notes are on the crystal's structure and ground state.", "r²SCAN binds monovalent Cu in oxides too weakly against divalent Cu and the metal, by about 0.1 eV for each Cu atom in our test against measurement. So it makes Cu₂O unstable against CuO and Cu, though the real one is stable.", "In our tests on oxides, the gap in r²SCAN with a U missed measured ones by 0.5 eV on average, and was about as often too wide as too narrow.", "r²SCAN+U can choose the wrong magnetic order, or give one to a crystal that really has none."], "caution": "The crystal's structure or ground state is in some doubt; see the notes after the results.", "values": {"filled_shells": {"Cu 3d": {"electrons_per_atom": 9.6, "centre_eV": -1.57, "lower_mark_eV": -3.6, "upper_mark_eV": -0.7}, "Fe 3d": {"electrons_per_atom": 5.7, "centre_eV": -6.87, "lower_mark_eV": -8.5, "upper_mark_eV": -3.1}, "Cr 3d": {"electrons_per_atom": 4.1, "centre_eV": -2.95, "lower_mark_eV": -6.4, "upper_mark_eV": -1.0}, "O 2p": {"electrons_per_atom": 5.1, "centre_eV": -4.71, "lower_mark_eV": -6.9, "upper_mark_eV": -1.8}}, "shares_within_0.3_eV_of_the_valence_band_top_percent": {"Cu 3d": 69, "O 2p": 14, "Cr 3d": 3, "Fe 3d": 2, "the rest": 12}, "shares_within_0.3_eV_of_the_conduction_band_bottom_percent": {"Fe 3d": 88, "O 2p": 5, "Cu 3d": 2, "the rest": 4}, "shares_of_the_highest_filled_state_percent": {"Cu 3d": 69, "O 2p": 12, "Cr 3d": 6, "the rest": 13}, "shares_of_the_lowest_empty_state_percent": {"Fe 3d": 83, "Cu 3d": 5, "O 2p": 4, "the rest": 7}, "other_spins_edge_below_the_valence_band_top_eV": 0.01, "other_spins_edge_above_the_conduction_band_bottom_eV": 1.39, "top_and_bottom_have_opposite_spins": false}, "structure": {"cell": {"a": 3.012, "c": 11.391}, "sites": [["Cu", "2d", "1/3", "2/3", 0.2522], ["Fe", "1a", 0, 0, 0], ["Cr", "1b", 0, 0, 0.5], ["O", "2d", "1/3", "2/3", 0.0918], ["O", "2d", "1/3", "2/3", 0.4132]], "relaxed_in": "r²SCAN+U (U = 2.5 eV on Fe and 1 eV on Cr)", "starting_structure": "a calculated one from the Open Quantum Materials Database"}, "ground_state": {"method": "r²SCAN+U", "program": "our DFT code", "energy_above_hull_meV_per_atom": 8, "magnetic_order": "ferrimagnetic", "kind_of_order_is_decided_in_this_method": false}, "notes_on_the_results": {"notes": ["The remaining notes are on the crystal's structure and ground state.", "The magnetic order is undecided, since the lowest states are too close to rank with confidence.", "The gap depends on the order: in r²SCAN+U and on the same k-points, another state, with a net moment of 3.0 μB per formula unit, has a gap that is 0.20 eV wider."]}, "run_times": {"this_property": ["Our DFT code, r²SCAN+U single point with density of states (8 atoms, 363 k-points, 2,205-point k-mesh for the density of states, spin-polarised): 18 s on 16 vCPUs (AMD EPYC)."]}}